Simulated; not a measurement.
{"formula": "Zr3Al3N", "space_group": "Fd-3m", "property": "plasma frequency and Fermi velocity", "method": {"name": "r²SCAN", "program": "The DFT code and BoltzTraP2 26.3.1", "known_error": "In our tests on 28 metals, its plasma frequencies missed the measured ones by 13% in the median and were mostly too high, most of all in the magnets Fe and FeSn, at 1.7 and 2.6 times the measured."}, "notes": ["BoltzTraP2 interpolated the bands from 286 irreducible k-points. The sums over the Fermi surface are at 300 K, without spin–orbit coupling. The plasma frequency is Drude's, unscreened. All electrons are taken to have one mean free path λ, which isn't calculated. Correlations that make electrons heavier are left out."], "structure": {"origin_choice": 2, "cell": {"a": 12.261}, "sites": [["Zr", "48f", 0.4402, 0.125, 0.125], ["Al", "16c", 0, 0, 0], ["Al", "32e", 0.2094, 0.2094, 0.2094], ["N", "16d", 0.5, 0.5, 0.5]], "relaxed_in": "r²SCAN", "starting_structure": "a calculated one from the Alexandria database"}, "values": {"plasma_frequency_eV": 2.42, "rms_fermi_velocity_1e5_m_per_s": 2.79, "resistivity_times_mean_free_path_1e-16_ohm_m2": 25.6}, "ground_state": {"method": "r²SCAN", "program": "dft", "energy_above_hull_meV_per_atom": 38, "magnetic_order": "none"}, "notes_on_the_results": {"notes": ["On their own k-mesh, these sums have 0.48 states per eV and atom at the Fermi level."]}, "run_times": {"this_property": ["r²SCAN single point with band energies, 9 runs (28 atoms, 5×5×5 k-mesh): from 12 s (bands at 16 k-points) to 75 s (bands at 320 k-points) on 16 vCPUs (AMD EPYC), summing to 5.5 min.", "BoltzTraP2, band interpolation and Boltzmann transport, 5 runs (28 atoms): from 4 s (8 bands, 16 irreducible k-points) to 8 s (9 bands, 286 irreducible k-points) on 4 vCPUs (AMD EPYC), summing to 24 s.", "Together these used 89 vCPU-minutes."]}}